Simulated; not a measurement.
{"formula": "Ni5O8", "space_group": "C2/m", "property": "surface energy and band edges", "of": {"face": "(1 1 0)", "terminations": ["half a plane of O, with O at 0.21 Å and Ni at 0.47 Å beneath it as cut", "half a plane of O, with O at 1.05 Å beneath it as cut"]}, "method": {"name": "r²SCAN+U (U = 2.4 eV on Ni) on a slab", "program": "dft"}, "notes": ["The cut leaves half of one plane on each side, and a face that ends in a whole plane can have very different values.", "The cut breaks 17.5 Ni–O (1.83 to 1.96 Å) bonds per nm², for the two new faces together.", "The slab's two sides differ, so its energy and stress are their means, and any pair of numbers is in the order of the terminations.", "With a U, the d or f electrons at a face may have several states, and no other was sought.", "The slab is bare and stoichiometric. A learned potential (PET-OMat) chose its cut and starting positions, from which r²SCAN+U relaxed it, with its middle held.", "The remaining notes are on the crystal's structure and ground state.", "In our tests on oxides of divalent Mn or Ni, the gap in r²SCAN with a U was mostly too narrow, by up to 1.8 eV.", "r²SCAN+U can choose the wrong magnetic order, or give one to a crystal that really has none."], "caution": "Some of these results are doubtful; see the notes after them.", "values": {"mean_surface_energy_J_per_m2": null, "ionisation_energy_eV": null, "electron_affinity_eV": null}, "structure": {"cell": {"a": 9.289, "b": 5.593, "c": 4.775, "beta": 97.27}, "sites": [["Ni", "2a", 0, 0, 0], ["Ni", "4h", 0, 0.252, 0.5], ["Ni", "4i", 0.2908, 0, 0.9365], ["O", "4i", 0.1033, 0, 0.3541], ["O", "4i", 0.3897, 0, 0.6068], ["O", "8j", 0.1165, 0.2285, 0.8512]], "relaxed_in": "r²SCAN+U (U = 2.4 eV on Ni)", "starting_structure": "a guess, made by putting other elements into another crystal's structure, and relaxing or resizing it with learned potentials", "slab": {"atoms": 130, "thickness_A": 23.9, "surface_cell": {"a": 5.42, "b": 9.55, "gamma": 96.2}}}, "ground_state": {"method": "r²SCAN+U", "program": "dft", "energy_above_hull_meV_per_atom": 83, "magnetic_order": "antiferromagnetic"}, "notes_on_the_results": {"notes": ["The slab, or the cell that it's set against, may not have kept the crystal's state of spins and orbitals, since the slab has under a quarter of that cell's gap. So its figures are unreliable, and none is given as a value."], "on_the_method": {"known_error": "None applies, since it gives no value."}}, "run_times": {"this_property": ["The learned potential PET-OMat, first guess at the structure, which DFT may not use (13 atoms): 10 s on 4 vCPUs (AMD EPYC).", "The learned potential PET-OMat, screening and relaxations of candidate slabs, 4 runs: from 71 s (at most 188 atoms, 1 face) to 3.6 min (at most 96 atoms, 12 faces) on 16 vCPUs (Intel Xeon), summing to 8.2 min.", "r²SCAN+U relaxation in a fixed cell, 10 runs (spin-polarised, cell with vacuum): from 49 s (39 atoms, 9 k-points, 5 steps) to 17 min (130 atoms, 15 k-points, 7 steps) on 16 vCPUs (AMD EPYC), summing to 38 min.", "r²SCAN+U relaxation in a fixed cell (130 atoms, 28 k-points, spin-polarised, cell with vacuum, 7 steps): 18 min on 32 vCPUs (AMD EPYC).", "r²SCAN+U single point, 23 runs (spin-polarised): from 24 s (13 atoms, 288 k-points) to 9.5 min (130 atoms, 12 k-points, cell with vacuum) on 16 vCPUs (AMD EPYC), summing to 59 min.", "r²SCAN+U single point, 3 runs (13 atoms, spin-polarised): from 28 s (96 k-points) to 54 s (120 k-points) on 4 vCPUs (AMD EPYC), summing to 2.1 min.", "r²SCAN+U single point, 2 runs (spin-polarised, cell with vacuum): 5.1 min (65 atoms, 100 k-points) and 24 min (130 atoms, 60 k-points) on 32 vCPUs (AMD EPYC).", "r²SCAN+U single point with band energies, 4 runs (65 atoms, spin-polarised, cell with vacuum): from 3.8 min (36 k-points, bands at 24 k-points) to 8.9 min (36 k-points, bands at 38 k-points) on 16 vCPUs (AMD EPYC), summing to 24 min.", "r²SCAN+U single point with band energies (13 atoms, 60 k-points, bands at 1 k-point, spin-polarised): 22 s on 4 vCPUs (AMD EPYC).", "r²SCAN+U single point with band energies (130 atoms, 60 k-points, bands at 22 k-points, spin-polarised, cell with vacuum): 28 min on 32 vCPUs (AMD EPYC).", "HSE06 single point with band energies (13 atoms, 60 k-points, bands at 7 k-points, spin-polarised): 83 s on 16 vCPUs (AMD EPYC).", "HSE06 single point, 4 runs (39 atoms, spin-polarised, cell with vacuum): from 27 min (9 k-points) to 54 min (12 k-points) on 16 vCPUs (AMD EPYC), summing to 2.9 h.", "HSE06 single point, with its SCF unconverged (78 atoms, 12 k-points, spin-polarised, cell with vacuum): 23 min on 32 vCPUs (AMD EPYC).", "HSE06 single point, unfinished (78 atoms, 12 k-points, spin-polarised, cell with vacuum): 10 h on 32 vCPUs (AMD EPYC).", "Together these used 453 vCPU-hours.", "These runs were for 5 cuts of its faces together."]}}